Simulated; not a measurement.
{"formula": "La3YO6", "space_group": "Ia-3", "property": "point defect", "of": {"defect": "O vacancy"}, "method": {"name": "DD-RSH-CAM supercell at one k-point, with the atoms relaxed from where r²SCAN left them after a search in PBEsol, and corrected for its size, with r²SCAN's changes of energy in a larger supercell of 160 atoms", "program": "VASP 6.6.1, with our DFT code for the band gap and the permittivities, and pydefect 0.10.1 for the correction", "known_error": "Seven anion vacancies' levels were 0.2 eV from measured ones on average; those tests had no larger supercell and no relaxation in the hybrid."}, "notes": ["Charges from +2 to 0 were calculated, in a supercell of 80 atoms whose images lie 11.2 Å apart. There, at one mean-value k-point, away from Γ, VASP relaxed five defect structures with PBEsol, and then, with r²SCAN, the best at each charge that the defect held. A relaxation stops, often at its first step in the second functional, once it is predicted to gain under 4 meV more in the first or 8 meV in the second, and that gain is counted. One that runs out of steps may have up to 50 meV left. The size correction (after Kumagai and Oba) uses a static permittivity of 16.4.", "In our tests on nine oxides of Zn, Cd or main-group metals, DD-RSH-CAM's gap was always wider than the measured one, by 0.7 eV on average. So this gap may be too wide, and levels may lie nearer one edge or both than is given.", "The remaining notes are on the crystal's structure and ground state.", "The gap in r²SCAN is typically 20 to 30% too narrow, by our tests."], "caution": "Some of these results are doubtful; see the notes after them.", "values": {"host_band_gap_eV": 5.87, "stable_charges": [2, 1, 0], "further_charges_may_be_stable": true, "transition_levels": [{"charges": "+2/+1", "above_valence_band_eV": 3.82, "below_conduction_band_eV": 2.05}, {"charges": "+1/0", "above_valence_band_eV": 4.9, "below_conduction_band_eV": 0.97}], "capture_of_a_carrier": {"charge_before": 1, "captures": "hole", "zero_phonon_line_eV": 3.82, "relaxation_energy_eV": 0.85, "mean_phonon_energy_meV": 52, "huang_rhys_factor": 16.2, "classical_barrier_to_nonradiative_capture_eV": 2.59, "emission_peak_if_radiative_eV": 2.97, "emission_width_at_300_K_eV": 0.57}}, "structure": {"cell": {"a": 11.192}, "sites": [["La", "24d", 0.2815, 0, 0.25], ["Y", "8a", 0, 0, 0], ["O", "48e", 0.0954, 0.1343, 0.6266]], "relaxed_in": "r²SCAN", "starting_structure": "an ordered model of a disordered alloy, made by putting other elements into a structure from the Materials Project or the Crystallography Open Database and relaxing it with the learned potential PET-OMat"}, "ground_state": {"method": "r²SCAN", "program": "our DFT code", "energy_above_hull_meV_per_atom": 23, "magnetic_order": "none"}, "notes_on_the_results": {"notes": ["VASP then relaxed the perfect cell and three of the defect's structures in DD-RSH-CAM, on the same lattice. The perfect cell's atoms moved by up to 0.02 Å, which gained 0.10 eV, and the defect's structures were given the same moves beforehand. The valence-band top is the perfect cell's highest level, moved by r²SCAN's step from its k-point to the true top. The gap of 5.87 eV is DD-RSH-CAM's by our DFT code on r²SCAN's structure, plus the 0.05 eV by which relaxing widened it at the cell's k-point. DD-RSH-CAM's share of exact exchange falls from 100% at short range to 25% at long range, which is the inverse of the crystal's electronic permittivity, and is half way between at 0.4 Å.", "With r²SCAN, VASP also relaxed the states that are stable or nearly so in a larger supercell, of 160 atoms whose images lie 15.8 Å apart, and corrected them likewise. That changed their energies by 0.00 eV at +2, 0.00 eV at +1 and 0.00 eV at 0. DD-RSH-CAM wasn't run in that cell, and its energies at those charges are given the same changes.", "As the Fermi level rises through the gap, the defect's charge goes from +2 to +1, then 0. (+2/+1) lies 3.82 eV above the valence-band top and 2.05 eV below the conduction-band bottom. (+1/0) lies 4.90 eV above the valence-band top and 0.97 eV below the conduction-band bottom. No negative state was found to be stable in the gap.", "Counting from the valence-band top, the study from r²SCAN's energies, in HSE06's gap of 4.5 eV, has (+2/+1) at 2.84 eV; (+1/0) at 3.94 eV. That puts (+2/+1) 1.69 eV and (+1/0) 0.58 eV below HSE06's conduction-band bottom.", "At a charge of +2, its nearest Y (at first 2.32 Å away) moves about 0.3 Å outwards, and its 3 nearest La (at first 2.43 Å away) move about 0.2 Å outwards. At a charge of +1, with one unpaired electron and 73% of the atoms' spin on three La and one Y, its nearest Y (at first 2.32 Å away) moves about 0.2 Å outwards, and its 3 nearest La (at first 2.43 Å away) move about 0.15 Å outwards. At a charge of 0, its nearest Y (at first 2.32 Å away) moves about 0.15 Å outwards, and its 3 nearest La (at first 2.43 Å away) move about 0.1 Å outwards.", "The defect's own relaxation in DD-RSH-CAM gained 0.04 eV at +2, 0.02 eV at +1 and 0.02 eV at 0.", "At a charge of +1 the defect can capture a hole from the valence-band top, which frees 3.82 eV. The atoms then move, by 2.4 amu^½ Å in mass-weighted distance, and give 0.85 eV to phonons, so the emission peaks at 2.97 eV. Of that relaxation, 0.35 eV is the correction for the cell's size, mostly for the ions' polarisation beyond it. The motion and its forces are only those within the cell. By the forces that set off that motion, the phonons' mean energy is 52 meV, and so the Huang–Rhys factor is 16. That makes the band 0.50 eV wide at half its height in the cold, and 0.57 eV at 300 K. The two states' parabolas cross 2.6 eV up, which is the classical barrier to capture without light. Any error in DD-RSH-CAM's gap passes into these energies. Stiff modes rule the phonons' mean energy, so the Huang–Rhys factor is a lower bound. This hybrid's light wasn't checked against measurement.", "Much of the conduction-band bottom lies on La, whose 4f levels r²SCAN misplaces, so the defect's levels are less sure than usual. No run was made at a negative charge, since the search stops where PBEsol shows no level of the defect's own for more electrons, so such a state isn't ruled out.", "The remaining notes are on the crystal's structure and ground state.", "Another structure of this formula, one built by analogy in space group R-3, lies 20 meV per atom below the crystal."]}, "run_times": {"this_property": ["Our DFT code, r²SCAN DFPT permittivity and Born charges with their ground state (40 atoms, 3×3×3 k-mesh, further k-points of its own for the field's response): 42 s on 16 vCPUs (AMD EPYC).", "Our DFT code, RPA@r²SCAN dielectric matrix at one q-point with its ground state (40 atoms, 1 k-point, 2,924 empty bands, 100 eV screening cutoff): 2.3 min on 16 vCPUs (AMD EPYC).", "Our DFT code, DD-RSH-CAM single point (40 atoms, 2×2×2 k-mesh): 1.8 min on 16 vCPUs (AMD EPYC).", "Our DFT code, DD-RSH-CAM's screened stand-in single point with band energies (40 atoms, 2×2×2 k-mesh, bands at 1 k-point): 3.5 min on 16 vCPUs (AMD EPYC).", "Our DFT code, r²SCAN single point (40 atoms, 3×3×3 k-mesh): 16 s on 4 vCPUs (AMD EPYC).", "Our DFT code, HSE06 single point with band energies (40 atoms, 2×2×2 k-mesh, bands at 1 k-point): 2.9 min on 16 vCPUs (AMD EPYC).", "Our DFT code, r²SCAN single point with band energies (40 atoms, 3×3×3 k-mesh, bands at 4 k-points): 8 s on 16 vCPUs (AMD EPYC).", "Our DFT code, r²SCAN DFPT Γ-point phonons, permittivity and Born charges with their ground state (40 atoms, 3×3×3 k-mesh, further k-points of its own for the field's response): 2.1 min on 16 vCPUs (AMD EPYC).", "pydefect, finite-size charge corrections, 11 runs: 2 to 5 s each on 4 vCPUs (AMD EPYC), summing to 39 s.", "Its runs, timed or not, include those on the perfect crystal, and the semilocal search for the defect's structures."]}}